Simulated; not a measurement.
{"formula": "Mn15Si26", "space_group": "I-42d", "property": "relaxed structure and ground state", "method": {"name": "rVV10", "program": "VASP 6.6.1", "in_general": "The crystal is relaxed with density functional theory in VASP, a plane-wave PAW code, using rVV10, a nonlocal van der Waals functional, with spin. DFT starts from a learned potential's guess (PET-MAD or PET-OMat) where that lies near the starting structure, and from the starting structure too where the guess goes far. A few collinear magnetic orders are tried wherever a moment survives, and the relaxation keeps the starting symmetry unless such an order lowers it. All this is at 0 K, for perfectly ordered crystals, without zero-point energy, spin–orbit coupling or a Hubbard U. VASP gives the energies, forces and stresses, and our own optimiser moves the atoms and the cell, with the stress corrected for the finite cutoff."}, "structure": {"cell": {"a": 5.512, "c": 65.314}, "sites": [["Mn", "4a", 0, 0, 0], ["Mn", "8c", 0, 0, 0.0662], ["Mn", "8c", 0, 0, 0.1336], ["Mn", "8c", 0, 0, 0.1988], ["Mn", "8c", 0, 0, 0.2673], ["Mn", "8c", 0, 0, 0.3318], ["Mn", "8c", 0, 0, 0.4011], ["Mn", "8c", 0, 0, 0.4652], ["Si", "8d", 0.3466, 0.25, 0.125], ["Si", "16e", 0.1544, 0.6956, 0.2196], ["Si", "16e", 0.1531, 0.2101, 0.8957], ["Si", "16e", 0.1531, 0.7286, 0.4895], ["Si", "16e", 0.1627, 0.1678, 0.433], ["Si", "16e", 0.1564, 0.1839, 0.1647], ["Si", "16e", 0.1591, 0.6748, 0.9511]], "relaxed_in": "rVV10", "starting_structure": "a measured one from the Crystallography Open Database", "before_relaxation": {"space_group": "I-42d", "cell": {"a": 5.531, "c": 65.311}, "sites": [["Mn", "4a", 0, 0, 0], ["Mn", "8c", 0, 0, 0.0653], ["Mn", "8c", 0, 0, 0.133], ["Mn", "8c", 0, 0, 0.1996], ["Mn", "8c", 0, 0, 0.2669], ["Mn", "8c", 0, 0, 0.3326], ["Mn", "8c", 0, 0, 0.4013], ["Mn", "8c", 0, 0, 0.4644], ["Si", "8d", 0.3479, 0.25, 0.125], ["Si", "16e", 0.1485, 0.6811, 0.2189], ["Si", "16e", 0.1523, 0.2256, 0.8937], ["Si", "16e", 0.1555, 0.7161, 0.4881], ["Si", "16e", 0.1566, 0.1657, 0.432], ["Si", "16e", 0.1591, 0.1878, 0.1652], ["Si", "16e", 0.1642, 0.6833, 0.952]]}}, "values": {"volume_Å3_per_atom": 12.1, "density_g_per_cm3": 5.2, "formation_energy_eV_per_atom": -0.301, "band_gap_eV": 0.0, "magnetic_order": "ferromagnetic", "net_spin_moment_μB_per_formula_unit": 0.43, "largest_atomic_spin_moment_μB": 0.08}, "measured": ["The calculation began from the structure of COD 2310427 (Knott et al., Acta Crystallographica, 1967)."], "notes_on_the_results": {"notes": ["Relaxed Mn₁₅Si₂₆: space group I-42d, 82 atoms in the primitive cell, 12.10 Å³ per atom, 5.20 g/cm³", "Neighbours: Mn1, Mn3, Mn5, Mn7 and Mn8 have 8 Si at 2.30 to 2.56 Å and 4 Mn at 2.96 to 2.98 Å. Mn2 has 10 Si (4 at 2.29 to 2.31 and 6 at 2.61 to 2.87 Å) and 4 Mn (2 at 2.93 and 2 at 2.94 Å). Mn4 and Mn6 have 8 Si at 2.29 to 2.60 Å and 4 Mn at 2.93 to 2.97 Å. Si1 has 4 Mn (2 at 2.35 and 2 at 2.42 Å) and 2 Si at 2.71 Å. Si2 and Si6 have 5 Mn at 2.31 to 2.71 Å and 4 Si at 2.45 to 2.75 Å. Si3 has 5 Mn (4 at 2.33 to 2.52 and 1 at 2.87 Å) and 3 Si (1 at 2.54, 1 at 2.71 and 1 at 2.72 Å) [4 more Si at 2.84 to 2.91 Å]. Si4 has 4 Mn at 2.34 to 2.47 Å and 6 Si at 2.61 to 2.88 Å. Si5 and Si7 have 5 Mn at 2.29 to 2.61 Å and 5 Si at 2.44 to 2.76 Å.", "DFT ends in this structure both from the starting structure and from a learned potential's guess.", "Formation energy: −0.301 eV per atom, from antiferromagnetic γ-Mn (space group I4/mmm, not its usual form) and Si (space group Fd-3m).", "Magnetism: undecided, since a doubled cell would be over our limit of 80 atoms, and so no order that alternates from cell to cell was tried. The results here are for the lowest order that was found without doubling the cell, which is ferromagnetic, with a net moment of 0.43 μB per formula unit (μ₀M = 0.010 T). There too, the lowest states are too close to rank with confidence. The moments within atomic spheres, whose radii are about 0.4 of each atom's shortest bond and so grow with it, are Mn2 0.08, Mn4 0.07, Mn6 0.05 μB. DFT often gives a metal weak moments that the real one lacks, so these may not be real.", "This is the lowest state found from 11 collinear starts. With the full k-points, and relaxed only where that promised a gain, the best other state, which has no moments, lies 0.4 meV per magnetic atom higher. The atoms that count as magnetic here are 2/5 of the Mn.", "Band gap (rVV10): none, so it is a metal. Its Fermi level lies about 0.1 eV below a gap of about 0.7 eV, with 2 holes between them for every 82 atoms. The density of states at the Fermi level, averaged over about 0.1 eV, is 0.45 per eV per atom. Its spin polarisation is 37%, in favour of the minority spin. It is on the verge of being a half-metal, and isn't counted as one: the majority spin has a gap of 0.82 eV, with the Fermi level within 0.05 eV of its lower edge."]}, "run_times": {"this_calculation": ["The learned potential PET-OMat, first guess at the structure, which DFT may not use (82 atoms): 13 s on 4 vCPUs (AMD EPYC).", "VASP, rVV10 single point, 15 runs (82 atoms): from 19 min (49 k-points, light settings) to 5.2 h (49 k-points, spin-polarised, light settings) on 32 vCPUs, summing to 20 h.", "The learned potential PET-OMat, finite-difference Hessian to precondition DFT's relaxation, 4 runs (82 atoms): 21 to 36 s each on 4 vCPUs (AMD EPYC), summing to 1.8 min.", "VASP, rVV10 relaxation, 4 runs (82 atoms, spin-polarised): from 2.3 h (49 k-points, 4 steps) to 3.8 h (49 k-points, 5 steps) on 32 vCPUs, summing to 12 h.", "VASP, rVV10 single point with band energies (82 atoms, 49 k-points, bands at 53 k-points, spin-polarised): 3.3 h on 32 vCPUs (AMD EPYC).", "Together these used 1110 vCPU-hours."]}}